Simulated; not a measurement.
{"formula": "ZnInGaO4", "space_group": "R3m", "property": "point defect", "of": {"defect": "Ta on Zn's site"}, "method": {"name": "DD-RSH-CAM supercell at one k-point, with the atoms relaxed from where r²SCAN left them after a search in PBEsol, and corrected for its size, with r²SCAN's changes of energy in a larger supercell of 175 atoms", "program": "VASP 6.6.1, with our DFT code for the band gap and the permittivities, and pydefect 0.10.1 for the correction", "known_error": "Only four levels of V to Ni in semiconductors were checked, which were 0.5 eV from measured ones on average and up to 1.2; those tests had no larger supercell, no relaxation in the hybrid and no 4d or 5d guest. This method failed a later check on impurities of many sorts, though it would have passed without the cases in Ge. It missed 6 of 24 measured levels, and we allowed at most a fifth. With each missed one put at a band edge, it was off by 19% of the gap on average, and a guess of mid-gap by 28%. That leaves out 82 more, which it hadn't settled or hadn't been run for. Of the 17 in hosts other than Ge it missed 3, and was off by 14%, against that guess's 25%."}, "notes": ["Charges from +3 to +1 were calculated, in a supercell of 63 atoms whose images lie 9.9 Å apart. There, at one mean-value k-point, away from Γ, VASP relaxed eleven defect structures with PBEsol, and then, with r²SCAN, the best at each charge that the defect held. A relaxation stops, often at its first step in the second functional, once it is predicted to gain under 4 meV more in the first or 8 meV in the second, and that gain is counted. One that runs out of steps may have up to 50 meV left. The size correction (after Kumagai and Oba) uses a static permittivity of 9.4 to 13.0 by axis.", "Where Ta has a partly filled d or f shell, its levels are less sure, since its starting structures and spins come from semilocal functionals, and a hybrid too can misplace such a shell.", "Each charge's spin was chosen at a k-point that splits degenerate levels, and in PBEsol unless another came close there, so a higher one may be the true one. Only the nearest neighbours are listed, so longer bonds may be left out.", "In our tests on nine oxides of Zn, Cd or main-group metals, DD-RSH-CAM's gap was always wider than the measured one, by 0.7 eV on average. So this gap may be too wide, and levels may lie nearer one edge or both than is given.", "Spin–orbit coupling is left out, though it is strong in the 5d shell of Ta, so any level or spin that involves that shell is less sure.", "The remaining notes are on the crystal's structure and ground state.", "The gap of an oxide of Zn, Cd, In or tetravalent Sn in r²SCAN is often half the real one."], "caution": "Some of these results are doubtful; see the notes after them.", "values": {"host_band_gap_eV": 4.47, "stable_charges": null, "transition_levels": [{"charges": "+3/+2", "above_valence_band_eV": null, "below_conduction_band_eV": null}, {"charges": "+2/+1", "above_valence_band_eV": null, "below_conduction_band_eV": null}, {"charges": "+1/0", "above_valence_band_eV": null, "below_conduction_band_eV": null}]}, "structure": {"cell": {"a": 3.311, "c": 25.764}, "sites": [["Zn", "3a", 0, 0, 0], ["In", "3a", 0, 0, 0.2157], ["Ga", "3a", 0, 0, 0.4316], ["O", "3a", 0, 0, 0.0977], ["O", "3a", 0, 0, 0.3553], ["O", "3a", 0, 0, 0.5074], ["O", "3a", 0, 0, 0.9235]], "relaxed_in": "r²SCAN", "starting_structure": "a calculated one from the Materials Project"}, "ground_state": {"method": "r²SCAN", "program": "our DFT code", "energy_above_hull_meV_per_atom": 22, "magnetic_order": "none"}, "notes_on_the_results": {"notes": ["VASP then relaxed the perfect cell and two of the defect's structures in DD-RSH-CAM, on the same lattice. The perfect cell's atoms moved by up to 0.02 Å, which gained 0.05 eV, and the defect's structures were given the same moves beforehand. The valence-band top is the perfect cell's highest level, moved by r²SCAN's step from its k-point to the true top. The gap of 4.47 eV is DD-RSH-CAM's by our DFT code on r²SCAN's structure, plus the 0.05 eV by which relaxing widened it at the cell's k-point. DD-RSH-CAM's share of exact exchange falls from 100% at short range to 24% at long range, which is the inverse of the crystal's electronic permittivity, and is half way between at 0.3 Å.", "With r²SCAN, VASP also relaxed the states that are stable or nearly so in a larger supercell, of 175 atoms whose images lie 12.8 Å apart, and corrected them likewise. That changed their energies by −0.18 eV at +3. DD-RSH-CAM wasn't run in that cell, and its energies at those charges are given the same changes.", "As the Fermi level rises through the gap, the defect's charge seems to go from +3 to +2, then +1, then 0. (+3/+2) isn't settled: at a charge of +2, no state was found that holds its electron, but with a calculated band mass of 0.23 free-electron masses that would be bound too tightly for a hydrogen-like model. (+2/+1) isn't settled: at a charge of +2, no state was found that holds its electron, but with a calculated band mass of 0.23 free-electron masses that would be bound too tightly for a hydrogen-like model. (+1/0) isn't settled: at a charge of +1, a further electron may well be held like the one before it, but this method can't show by how much. It isn't known whether the defect can turn negative.", "Counting from the valence-band top, the study from r²SCAN's energies, in HSE06's gap of 3.0 eV, has (+3/+2) not settled; (+2/+1) not settled; (+1/0) not settled. Not all of that study's levels are settled.", "At a charge of +3, it has 4 O at 1.86 Å, where Zn had 4 O at 2.00 Å.", "In DD-RSH-CAM some of the charge is in a band at a charge of +2, so that state is left out.", "The defect's own relaxation in DD-RSH-CAM gained 0.06 eV at +3.", "These further numbers aren't settled. A state at a charge of +2 isn't counted, since some of the charge is in a band. If it is counted, then by DD-RSH-CAM's own states, at +3 and +2, (+3/+2) lies 0.21 eV below the conduction-band bottom. The energy of so spread an electron depends on the cell. At its one k-point, the perfect crystal's lowest empty level lies 0.99 eV above the conduction-band bottom, and the electron gains up to 0.48 eV by exchange with itself.", "This defect has settled charges or levels only in r²SCAN, so no other functional confirms them.", "Across a series of dopants on Zn's site in this crystal, r²SCAN, HSE06 and DD-RSH-CAM mostly agree on the trend of the levels that all three give as values. Among 15 dopants, 74 pairs of those levels have the same charges and lie at least 5% of the gap apart in some functional, and all three put 62 of these pairs in the same order. That leaves out any level that one of them doesn't settle, on which they may agree less. On whether a dopant can turn positive, negative, both or neither anywhere in the gap, they agree for 13 of the 15 whose stable charges all three give."]}, "run_times": {"this_property": ["Our DFT code, r²SCAN DFPT permittivity and Born charges with their ground state (7 atoms, 256 k-points, further k-points of its own for the field's response): 12 s on 16 vCPUs (AMD EPYC).", "Our DFT code, RPA@r²SCAN dielectric matrix at one q-point with its ground state (7 atoms, 16 k-points, 732 empty bands, 150 eV screening cutoff): 9 s on 4 vCPUs (AMD EPYC).", "Our DFT code, DD-RSH-CAM single point (7 atoms, 121 k-points): 15 s on 16 vCPUs (AMD EPYC).", "Our DFT code, DD-RSH-CAM's screened stand-in single point with band energies (7 atoms, 121 k-points, bands at 3 k-points): 36 s on 16 vCPUs (AMD EPYC).", "Our DFT code, r²SCAN single point (7 atoms, 121 k-points): 4 s on 4 vCPUs (AMD EPYC).", "Our DFT code, HSE06 single point with band energies (7 atoms, 121 k-points, bands at 3 k-points): 31 s on 16 vCPUs (AMD EPYC).", "Our DFT code, r²SCAN single point with band energies (7 atoms, 432 k-points, bands at 4 k-points): 5 s on 4 vCPUs (AMD EPYC).", "Our DFT code, r²SCAN DFPT Γ-point phonons, permittivity and Born charges with their ground state (7 atoms, 256 k-points, further k-points of its own for the field's response): 15 s on 16 vCPUs (AMD EPYC).", "pydefect, finite-size charge corrections, 15 runs: 2 to 3 s each on 4 vCPUs (AMD EPYC), summing to 36 s.", "Its runs, timed or not, include those on the perfect crystal, and the semilocal search for the defect's structures."]}}